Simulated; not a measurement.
{"formula": "Ag4(SO4)Te", "space_group": "P2_13", "property": "surface energy and band edges", "of": {"face": "(1 0 0)", "termination": "AgO, with Ag at 0.13 Å beneath it as cut"}, "method": {"name": "r²SCAN on a slab", "program": "dft"}, "notes": ["The cut parts a slightly buckled plane of atoms, and a face that ends in the whole plane can have very different values.", "The slab is bare and stoichiometric. A learned potential (PET-OMat) chose its cut and starting positions, from which r²SCAN relaxed it, with its middle held.", "The values leave out spin–orbit coupling.", "The remaining notes are on the crystal's structure and ground state.", "r²SCAN puts Cu's and Ag's filled d levels too high, so such a compound's gap is typically 0.8 to 1.5 eV too narrow, and can close."], "caution": "Some of these results are doubtful; see the notes after them.", "structure": {"cell": {"a": 8.741}, "sites": [["Ag", "4a", -0.0093, -0.0093, -0.0093], ["Ag", "12b", 0.0256, 0.0976, 0.2919], ["Te", "4a", 0.6791, 0.6791, 0.6791], ["S", "4a", 0.3737, 0.3737, 0.3737], ["O", "4a", 0.2769, 0.2769, 0.2769], ["O", "12b", 0.0395, 0.5127, 0.7799]], "relaxed_in": "r²SCAN", "starting_structure": "a calculated one from the Materials Project", "slab": {"atoms": 120, "thickness_A": 26.2, "surface_cell": {"a": 8.74, "b": 8.74, "gamma": 90.0}}}, "values": {"surface_energy_J_per_m2": null, "ionisation_energy_eV": null, "electron_affinity_eV": null}, "ground_state": {"method": "r²SCAN", "program": "dft", "energy_above_hull_meV_per_atom": 0, "magnetic_order": "none"}, "notes_on_the_results": {"notes": ["More than 3.5 Å below the face, neighbouring atoms move 0.5 Å against each other as the slab relaxes, so it may no longer be a piece of this crystal. So its figures are unreliable, and none is given as a value.", "The cut breaks 7.9 Ag–Ag (2.81 Å), 7.9 Ag–O (2.39 to 2.44 Å) and 5.2 Ag–Te (2.78 to 2.83 Å) bonds per nm², besides 5.2 Ag–O (2.93 Å) contacts, for the two new faces together.", "The remaining notes are on the crystal's structure and ground state.", "The crystal's relaxation moved far from the starting structure."], "on_the_method": {"known_error": "None applies, since it gives no value."}}, "run_times": {"this_property": ["The learned potential PET-OMat, first guess at the structure, which DFT may not use (40 atoms): 12 s on 4 vCPUs (AMD EPYC).", "The learned potential PET-OMat, screening and relaxations of candidate slabs, 4 runs: from 4.0 min (at most 128 atoms, 1 face) to 8.8 min (at most 128 atoms, 6 faces) on 16 vCPUs, summing to 22 min.", "r²SCAN relaxation in a fixed cell (80 atoms, 4 k-points, cell with vacuum, 11 steps): 7 s on one H100 GPU.", "r²SCAN relaxation in a fixed cell, 8 runs (cell with vacuum): from 65 s (80 atoms, 4 k-points, 9 steps) to 5.8 min (120 atoms, 6 k-points, 9 steps) on 16 vCPUs (AMD EPYC), summing to 23 min.", "r²SCAN single point, 13 runs: from 42 s (80 atoms, 9 k-points, cell with vacuum) to 5.2 min (160 atoms, 25 k-points, cell with vacuum) on 16 vCPUs (AMD EPYC), summing to 27 min.", "r²SCAN single point, 4 runs (40 atoms): from 27 s (3×3×3 k-mesh) to 85 s (72 k-points) on 4 vCPUs, summing to 3.5 min.", "r²SCAN single point, 2 runs: 5 s (80 atoms, 9 k-points, cell with vacuum) and 10 s (40 atoms, 325 k-points) on one H100 GPU.", "r²SCAN single point with band energies, 4 runs (cell with vacuum): from 5.0 min (120 atoms, 9 k-points, bands at 16 k-points) to 7.1 min (120 atoms, 12 k-points, bands at 14 k-points) on 16 vCPUs (AMD EPYC), summing to 25 min.", "r²SCAN single point with band energies (40 atoms, 3×3×3 k-mesh, bands at 1 k-point): 30 s on 4 vCPUs (AMD EPYC).", "HSE06 single point with band energies (40 atoms, 3×3×3 k-mesh, bands at 1 k-point): 77 s on 32 vCPUs (AMD EPYC).", "HSE06 single point (80 atoms, 4 k-points, cell with vacuum): 39 min on 32 vCPUs (AMD EPYC).", "Together these used 48 vCPU-hours and 21 s of an H100.", "These runs were for 6 cuts of its faces together."]}}